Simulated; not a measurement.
{"formula": "Rb2LaAcSe4", "space_group": "P2/m", "property": "relaxed structure and formation energy", "method": {"name": "r²SCAN+rVV10", "program": "dft", "known_error": "On compounds with a large volume per atom in our tests, it missed measured formation enthalpies by 0.06 eV per atom and volumes by 1.7% on average."}, "notes": ["A learned potential took the relaxation's first steps, and DFT finished it. No distortion of lower symmetry was looked for, except any that an order of spins or orbitals brings, so the crystal may be unstable against one.", "The values with spin–orbit coupling rest on a further run, with no atom moved. All the others leave it out.", "The hull is built from a list of measured and predicted phases of these elements, in the same method. Most of those were relaxed by a learned potential and then loosely by DFT, which in a few left the potential's cell as it was.", "A label such as Rb1 counts that element's sites, in the structure's order.", "The formation energy is relative to bcc Rb, double hcp La, fcc Ac and trigonal Se.", "Our list of phases has no other structure of this formula, so none was compared.", "Actinium has no stable isotope, so this crystal is radioactive.", "The gap in r²SCAN+rVV10 is typically 20 to 30% too narrow, by our tests.", "With spin–orbit coupling a gap in r²SCAN+rVV10 is usually too narrow, so it needn't be nearer the real one than the gap without."], "values": {"formation_energy_eV_per_atom": -2.087, "energy_above_hull_meV_per_atom": 3, "cohesive_energy_eV_per_atom": 4.65, "band_gap_eV": 2.67, "gap_is_direct": false, "least_direct_gap_eV": 2.69, "density_g_per_cm3": 5.09, "volume_Å3_per_atom": 34.79, "magnetic_order": "none", "formation_energy_with_spin_orbit_eV_per_atom": -2.086, "band_gap_with_spin_orbit_eV": 2.52, "least_direct_gap_with_spin_orbit_eV": 2.54, "dimensions_of_bonding": 3, "is_polar": false, "nearest_neighbours_Å": {"La–Se": 3.04, "Ac–Se": 3.11, "Rb–Se": 3.45}, "neighbours": {"Rb1": "6 Se at 3.45 Å [RbSe₆ octahedron, angles 80 to 100°]", "Rb2": "6 Se at 3.51 Å [RbSe₆ octahedron, angles 80 to 100°]", "La": "6 Se (2 at 3.04 and 4 at 3.05 Å) [LaSe₆ octahedron, angles 85 to 95°]", "Ac": "6 Se at 3.11 Å [AcSe₆ octahedron, angles 85 to 95°]", "Se1": "2 La at 3.05 Å, 1 Ac at 3.11 Å and 3 Rb (1 at 3.45 and 2 at 3.51 Å)", "Se2": "1 La at 3.04 Å, 2 Ac at 3.11 Å and 3 Rb (2 at 3.45 and 1 at 3.51 Å)"}, "lowest_mixture_of_other_formulas": [{"formula": "RbAcSe2", "space_group": "R-3m", "share_of_atoms": 0.5, "formation_energy_eV_per_atom": -2.092, "structure_is_by_analogy": true}, {"formula": "RbLaSe2", "space_group": "R-3m", "share_of_atoms": 0.5, "formation_energy_eV_per_atom": -2.088, "structure_is_from": "the Materials Project"}], "energy_above_that_mixture_meV_per_atom": 3}, "structure": {"cell": {"a": 7.814, "b": 4.51, "c": 8.315, "beta": 108.24}, "sites": [["Rb", "1a", 0, 0, 0], ["Rb", "1e", 0.5, 0.5, 0], ["La", "1f", 0, 0.5, 0.5], ["Ac", "1g", 0.5, 0, 0.5], ["Se", "2m", 0.2288, 0, 0.706], ["Se", "2n", 0.2567, 0.5, 0.2904]], "relaxed_in": "r²SCAN+rVV10", "before_relaxation": {"source": "a calculated one from the Alexandria database", "space_group": "P2/m", "cell": {"a": 7.873, "b": 4.544, "c": 8.433, "beta": 108.09}, "sites": [["Rb", "1a", 0, 0, 0], ["Rb", "1e", 0.5, 0.5, 0], ["La", "1f", 0, 0.5, 0.5], ["Ac", "1g", 0.5, 0, 0.5], ["Se", "2m", 0.2276, 0, 0.7023], ["Se", "2n", 0.258, 0.5, 0.2938]]}}, "notes_on_the_results": {"notes": ["Through its 6 Se, La shares edges with 2 La and 4 Ac. Through its 6 Se, Ac shares edges with 4 La and 2 Ac. That count leaves out Rb.", "No moments survive from a start with parallel spins.", "The band gap is indirect, from Γ to the zone-boundary point k = (0.5, 0.5, −0.5). The least direct gap lies at Γ. Here k is in the reciprocal axes of the conventional cell."]}, "run_times": {"relaxation_and_ground_state": ["The learned potential PET-MAD, first guess at the structure, which DFT may not use (8 atoms): 11 s on 4 vCPUs (Intel Xeon).", "r²SCAN+rVV10 single point, 3 runs (8 atoms): from 32 s (32 k-points) to 65 s (32 k-points, spin-polarised) on 4 vCPUs (Intel Xeon), summing to 2.4 min.", "r²SCAN+rVV10 relaxation (8 atoms, 32 k-points, 5 steps): 1.8 min on 4 vCPUs (Intel Xeon).", "r²SCAN+rVV10 single point with band energies (8 atoms, 32 k-points, bands at 96 k-points): 17 s on 16 vCPUs (Intel Xeon).", "r²SCAN+rVV10 single point with band energies (8 atoms, 32 k-points, bands at 21 k-points): 42 s on 4 vCPUs (Intel Xeon).", "r²SCAN+rVV10+SOC single point with band energies, 2 runs (8 atoms, 32 k-points): 48 s (bands at 11 k-points) and 2.7 min (with a search for the band edges over many further k-points) on 16 vCPUs.", "Together these used 81 vCPU-minutes."]}}